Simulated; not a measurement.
{"formula": "CaO2", "space_group": "C2/c", "property": "band gap", "method": {"name": "HSE06, without phonons or spin–orbit coupling, but for the values that name the coupling", "program": "dft"}, "notes": ["HSE06's band edges were sought on its k-mesh, at points where the ground state's bands lie at or near their edges, and where its own levels pointed to a narrower gap. So a place that symmetry doesn't fix is usually taken from those bands, and is only rough.", "Coordinates of k are in the reciprocal axes of the conventional cell."], "structure": {"cell": {"a": 7.085, "b": 3.557, "c": 6.691, "beta": 118.87}, "sites": [["Ca", "4e", 0, 0.1578, 0.25], ["O", "8f", 0.1662, 0.3433, 0.0197]], "relaxed_in": "r²SCAN", "starting_structure": "a calculated one from the Open Quantum Materials Database"}, "values": {"band_gap_eV": 5.3, "gap_type": "indirect, but nearly direct", "valence_top_at": "zone-boundary point k = (0.5, 0.5, −0.5)", "conduction_bottom_at": "near k = (0.68, 0.32, −0.3)", "least_direct_gap_eV": 5.32, "least_direct_gap_at": "zone-boundary point k = (0.5, 0.5, −0.5)", "band_gap_with_spin_orbit_eV": 5.3}, "ground_state": {"method": "r²SCAN", "program": "dft", "energy_above_hull_meV_per_atom": 0, "band_gap_eV": 3.71, "magnetic_order": "none"}, "notes_on_the_results": {"notes": ["Spin–orbit coupling doesn't change the gap in r²SCAN on this structure, and so is taken not to change HSE06's."], "on_the_method": {"known_error": "In our tests on crystals other than halides to which it gave 4 to 6 eV, HSE06 missed 14 measured band gaps by 0.4 eV on average, nearly always too narrow, and 28 edges of absorption by as much, either way."}}, "run_times": {"this_property": ["HSE06 single point with band energies (6 atoms, 81 k-points, bands at 5 k-points): 8 s on 16 vCPUs (AMD EPYC).", "r²SCAN+SOC single point with band energies (6 atoms, 144 k-points, with a search for the band edges over many further k-points): 8 s on 16 vCPUs (AMD EPYC).", "Together these used 4.3 vCPU-minutes.", "Of these, the runs added for a study of the band edges with spin–orbit coupling (methods run: r²SCAN+SOC) used 2.1 vCPU-minutes.", "A calculation may also rest on runs that weren't added for it."]}}